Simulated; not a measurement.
{"formula": "K2PbPuCl8", "space_group": "P2/m", "property": "relaxed structure and formation energy", "method": {"name": "r²SCAN+U (U = 1 eV on Pu)", "program": "dft", "known_error": "On 18 oxides and halides of Np and Pu in our tests, each left out of the fit of its elements' energies, it missed measured formation enthalpies by 0.04 eV per atom on average, but, partly against estimated enthalpies, it put some halides 0.05 to 0.27 too low."}, "notes": ["A learned potential took the relaxation's first steps, and DFT finished it. No distortion of lower symmetry was looked for, except any that an order of spins or orbitals brings, so the crystal may be unstable against one.", "The values with spin–orbit coupling rest on a further run, with no atom moved and the spins started along c. All the others leave it out. Without spin–orbit coupling, the formation energy of a compound of Pb or Bi is probably too low.", "The hull is built from a list of measured and predicted phases of these elements, in the same method. Most of those were relaxed by a learned potential and then loosely by DFT, which in a few left the potential's cell as it was.", "The energies of the metals with a U, and of O₂, F₂ and Cl₂, each have a shift that is fitted to measured formation enthalpies.", "The density takes Pu's mass number as 244.", "A label such as Cl1 counts that element's sites, in the structure's order.", "The formation energy is relative to bcc K, fcc Pb, Pu's fitted energy and Cl₂'s fitted energy.", "Our list of phases has no other structure of this formula, so none was compared.", "The moments on plutonium are the spins alone, without the orbital moment, which opposes the spin and is usually as large or larger. The real moments on plutonium, and their order, may be quite different, or they may vanish.", "Plutonium has no stable isotope, so this crystal is radioactive.", "The formation energy isn't corrected for spin–orbit coupling.", "Without spin–orbit coupling, the gap in r²SCAN+U of a compound of Pb, Bi or Po can be far wider than the real one, as it is in PbTe and Bi₂Te₃.", "r²SCAN+U can choose the wrong magnetic order, or give one to a crystal that really has none."], "caution": "Some of these results are doubtful; see the notes after them.", "values": {"formation_energy_eV_per_atom": -1.92, "energy_above_hull_meV_per_atom": 65, "band_gap_eV": 0.59, "gap_is_direct": false, "least_direct_gap_eV": 0.61, "density_g_per_cm3": 3.3, "volume_Å3_per_atom": 34.13, "magnetic_order": "ferromagnetic", "kind_of_order_is_decided_in_this_method": false, "net_moment_μB_per_formula_unit": 4.0, "band_gap_with_spin_orbit_eV": 0.71, "dimensions_of_bonding": 3, "is_polar": false, "nearest_neighbours_Å": {"Pu–Cl": 2.59, "Pb–Cl": 2.76, "K–Cl": 2.99}, "neighbours": {"K": "6 Cl (2 at 2.99, 2 at 3.15 and 2 at 3.22 Å) [KCl₆ octahedron, angles 84 to 97°]", "Pb": "6 Cl (2 at 2.76 and 4 at 3.02 Å) [PbCl₆ octahedron, angles 71 to 109°]", "Pu": "6 Cl (2 at 2.59 and 4 at 2.63 Å) [PuCl₆ octahedron, angles 84 to 96°]", "Cl1": "1 Pb at 2.76 Å and 2 K at 2.99 Å", "Cl2": "1 Pu at 2.59 Å and 2 K at 3.15 Å", "Cl3": "1 Pu at 2.63 Å, 1 Pb at 3.02 Å and 1 K at 3.22 Å"}, "lowest_mixture_of_other_formulas": [{"formula": "K2PuCl6", "space_group": "P2_1/c", "share_of_atoms": 0.75, "formation_energy_eV_per_atom": -2.185, "structure_is_from": "Alexandria"}, {"formula": "PbCl2", "space_group": "Pnma", "share_of_atoms": 0.25, "formation_energy_eV_per_atom": -1.383, "structure_is_from": "the Materials Project"}], "energy_above_that_mixture_meV_per_atom": 65}, "structure": {"cell": {"a": 6.488, "b": 8.826, "c": 7.155, "beta": 91.42}, "sites": [["K", "2i", 0, 0.2484, 0], ["Pb", "1g", 0.5, 0, 0.5], ["Pu", "1h", 0.5, 0.5, 0.5], ["Cl", "2m", 0.2437, 0, 0.186], ["Cl", "2n", 0.2744, 0.5, 0.1962], ["Cl", "4o", 0.2769, 0.2785, 0.6345]], "relaxed_in": "r²SCAN+U (U = 1 eV on Pu)", "before_relaxation": {"source": "a calculated one from the Alexandria database", "space_group": "P2/m", "cell": {"a": 6.826, "b": 8.843, "c": 7.119, "beta": 92.54}, "sites": [["K", "2i", 0, 0.2476, 0], ["Pb", "1g", 0.5, 0, 0.5], ["Pu", "1h", 0.5, 0.5, 0.5], ["Cl", "2m", 0.2434, 0, 0.186], ["Cl", "2n", 0.2723, 0.5, 0.2001], ["Cl", "4o", 0.2919, 0.2805, 0.6408]]}}, "notes_on_the_results": {"notes": ["The lowest orders that were compared lie within 1 meV per magnetic atom of each other, so in this method the crystal would order only below about 10 K, if at all, unless other pairs of spins couple more strongly.", "Through its 6 Cl, Pb shares edges with 2 Pu. Through its 6 Cl, Pu shares edges with 2 Pb. That count leaves out K.", "The magnetic order is undecided, since the lowest states are too close to rank with confidence.", "An order of the f orbitals strains the crystal by up to 0.8% and shifts atoms by up to 0.05 Å, which is averaged out in the structure that is given.", "Occupations of the f shells' natural orbitals, out of 1 for each spin, with U = 1 eV on Pu: Pu, majority 0.99 × 4, 0.19 × 2, 0.08 and minority 0.12 × 2, 0.09, 0.04 × 2, 0.03, 0.00. These 5f orbitals are found without spin–orbit coupling, which would mix them, so the real states are combinations of them.", "The electrons with a U may settle in several states, and this is the lowest that a search found in this cell. The orbitals with a U have less symmetry than the starting structure, and the atoms were free to follow.", "The band gap is indirect, from the zone-boundary point k = (0.5, 0.5, 0) to the zone-boundary point k = (0.5, 0, 0). Both edges of the gap belong to the majority spin. The least direct gap within one spin lies at the zone-boundary point k = (0.5, 0.5, 0). Here k is in the reciprocal axes of the conventional cell.", "Spin–orbit coupling changes the gap by at most a third, and on average narrows the direct gaps by under a third of the least one, so the bands are taken not to be inverted by it."]}, "run_times": {"relaxation_and_ground_state": ["The learned potential PET-OMat, first guess at the structure, which DFT may not use (12 atoms): 7 s on 4 vCPUs (Intel Xeon).", "r²SCAN+U single point, 6 runs (12 atoms, spin-polarised): from 41 s (18 k-points, light settings) to 1.7 min (24 k-points) on 4 vCPUs (Intel Xeon), summing to 7.4 min.", "r²SCAN+U single point, 12 runs (spin-polarised): from 18 s (12 atoms, 48 k-points, light settings) to 2.0 min (12 atoms, 128 k-points) on 16 vCPUs (Intel Xeon), summing to 9.3 min.", "r²SCAN+U search for the lowest filling of the orbitals, 3 runs (12 atoms, 8 k-points, spin-polarised, light settings): 39 s to 3.1 min each on 4 vCPUs (Intel Xeon), summing to 5.6 min.", "r²SCAN+U relaxation, 5 runs (spin-polarised): from 3.6 min (24 atoms, 48 k-points, 2 steps) to 7.3 min (12 atoms, 48 k-points, 10 steps) on 16 vCPUs (Intel Xeon), summing to 24 min.", "r²SCAN+U single point with band energies, 3 runs (12 atoms, spin-polarised): from 29 s (32 k-points, bands at 16 k-points) to 2.5 min (96 k-points, bands at 190 k-points) on 16 vCPUs (Intel Xeon), summing to 4.6 min.", "r²SCAN+U+SOC single point with band energies, 2 runs (12 atoms, 32 k-points): 4.0 min (bands at 16 k-points) and 16 min (with a search for the band edges over many further k-points) on 16 vCPUs (Intel Xeon).", "Together these used 16 vCPU-hours."]}}